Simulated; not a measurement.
{"property": "how strain changes a hop's barrier", "host": "zinc-blende ZnS", "formula": "ZnS", "defect": "an interstitial Cr", "symbol": "Cr_i", "method": "Plane-wave PAW DFT, in a supercell of 256 sites with one k-point away from Γ, Gaussian smearing of 0.01 eV and no symmetry, at 0 K and without vibrations, dispersion or spin–orbit coupling. The starts are the lowest form and the highest saddle of the lowest path for long-range travel that a search with elastic bands had found in r²SCAN, without strain and with an older build. r²SCAN relaxed the atoms to 0.005 eV/Å without strain, and to 0.01 at each strain of the series. The saddle, to twice those forces, came from a minimum-mode search that tested its curvature and order once but not its ends, and was mostly followed by relaxations across that mode and our own Newton steps along it. HSE06 and PBEsol each moved the atoms again, without strain. Each method has its own lattice and elastic constants, and its cutoff's middle is 570 eV in r²SCAN, 390 eV in HSE06 and 390 eV in PBEsol. Each relaxed cell was searched for lower electronic states, with an open shell's net spin held. A strained one starts from the unstrained structure and magnetic order, so another form may come lower under strain. Dipoles come from the stress less the perfect supercell's, averaged over the defect's own symmetry. Charged formation energies have Kumagai and Oba's correction, with r²SCAN's static permittivity and its slope in the strain. Their dipoles take the band edge's own slope, in place of the program's estimated offset. A barrier is a plain difference of energies.", "known_error": "This kind missed its check against measurements. The main methods missed five measured migration volumes, all small, by 93% of their mean size on average. Only one was in a host with a gap, germanium, where r²SCAN has the right sign but over twice the size. No saddle's anisotropy was checked. A migration volume can depend on the supercell's size, mostly in oxides and Ge. In r²SCAN a larger supercell changed 13 of 77 migration volumes by over 10% and 0.5 Å³, with a median of 19% among those. Ten of them were among the 32 in oxides, and two among the five in Ge.", "definitions": "Strain and stress are positive in tension. The conventional cell's a lies along x and its b in the plane of x and y, and tensors are listed as xx, yy, zz, yz, xz and xy. The elastic dipole is minus the formation energy's slope in the strain, with the atoms' chemical potentials fixed. The relaxation volume is that energy's slope in the pressure, where 1 Å³ is 6.24 meV/GPa. It's the crystal's change of volume at a fixed number of sites. An atom's listed neighbours are only its nearest, and may leave out bonds that are over about a tenth longer. A charged defect's values depend on where its electrons go, and have the Fermi level tied to the valence band's top unless they name the conduction band. Where a strain splits either edge, dipoles and slopes take its mean. The barrier is the saddle's energy over the lowest form's, which needn't lie beside it, and leaves out the defect's formation. The migration dipole is the saddle's less the mean over the lowest form's orientations, and a positive migration volume means that pressure raises the barrier. Under biaxial strain the crystal is a film on the named plane with a free face, and under uniaxial stress a bar along the named direction with free sides, both by linear elasticity. Slopes are for the printed orientation under each equivalent plane or direction. The series takes at each sign the one that lowers the energy most, as if the defect could turn, and does so for the form and the saddle separately, so it gives the easiest copy of this hop, which needn't be enough for long-range travel. The barrier's slopes hold only while a strain splits the lowest form's orientations by less than kT.", "notes": ["This charge needn't be the stable one at a given Fermi level."], "host_crystal": {"space_group": "F-43m", "a_b_c_Å": {"r²SCAN": [5.39, 5.39, 5.39], "HSE06": [5.425, 5.425, 5.425], "PBEsol": [5.357, 5.357, 5.357]}, "volume_per_atom_Å3": {"r²SCAN": 19.58, "HSE06": 19.96, "PBEsol": 19.21}, "bulk_modulus_GPa": {"r²SCAN": 79, "HSE06": 75, "PBEsol": 79}, "elastic_constants_in_r²SCAN_GPa": {"C11": 107, "C12": 64, "C44": 50}, "band_gap_eV": {"r²SCAN": 2.71, "HSE06": 3.28, "PBEsol": 2.09}, "gap_under_pressure_meV_per_GPa": {"r²SCAN": 58.5, "HSE06": 63.2, "PBEsol": 54.6}}, "lowest_form": {"charge": 1, "net_spin_μB": 5, "structure_in_r²SCAN": {"point_group_within_0.04_Å": "-43m", "in_words": "One Cr lies between the sites, with 4 S at 2.41 to 2.42 Å and 6 Zn at 2.81 Å. The largest moments, in μB, are 3.94 on Cr, 0.15 on S, 0.15 on S and 0.15 on S.", "nearest_atoms_Å": ["Cr 0.00 0.00 0.00", "S -1.39 -1.39 -1.39", "S 1.39 1.39 -1.39", "S 1.39 -1.39 1.39", "S -1.39 1.39 1.39", "Zn 0.00 0.00 2.81", "Zn 0.00 0.00 -2.81", "Zn 0.00 -2.81 0.00", "Zn 2.81 0.00 0.00", "Zn -2.81 0.00 0.00", "Zn 0.00 2.81 0.00"]}, "Bader_charges_and_volumes_in_r²SCAN": "Cr +0.86 e and 12.9 Å³; the perfect host's S -0.97 e and 26.1 Å³; the perfect host's Zn +0.97 e and 13.1 Å³", "elastic_dipole_eV": {"r²SCAN": [8.2, 8.2, 8.2, 0.0, 0.0, 0.0], "HSE06": [7.9, 7.9, 7.9, 0.0, 0.0, 0.0], "PBEsol": [7.3, 7.3, 7.3, 0.0, 0.0, 0.0]}, "relaxation_volume_Å3": {"r²SCAN": 16.6, "HSE06": 16.8, "PBEsol": 14.9}, "relaxation_volume_with_the_Fermi_level_at_the_conduction_band_Å3": {"r²SCAN": 26.0, "HSE06": 27.0, "PBEsol": 23.7}}, "saddle": {"charge": 1, "net_spin_μB": 5, "structure_in_r²SCAN": {"point_group_within_0.04_Å": "3m", "in_words": "One Cr lies between the sites, with 3 S at 2.36 Å and 3 Zn at 2.54 Å. The host's other largest moves are Zn by 0.32 Å, Zn by 0.32 Å and Zn by 0.32 Å. The largest moments, in μB, are 4.00 on Cr, 0.14 on S, 0.14 on S and 0.14 on S.", "nearest_atoms_Å": ["Cr 0.00 0.00 0.00", "S -2.18 -0.65 -0.65", "S 0.65 2.18 -0.65", "S 0.65 -0.65 2.18", "Zn -0.83 0.83 -2.25", "Zn -0.83 -2.25 0.83", "Zn 2.25 0.83 0.83"]}, "Bader_charges_and_volumes_in_r²SCAN": "Cr +0.86 e and 13.2 Å³", "elastic_dipole_eV": {"r²SCAN": [10.3, 10.3, 10.3, -1.3, 1.3, 1.3], "HSE06": [9.8, 9.8, 9.8, -1.3, 1.3, 1.3], "PBEsol": [9.7, 9.7, 9.7, -1.1, 1.1, 1.1]}, "relaxation_volume_Å3": {"r²SCAN": 21.0, "HSE06": 20.8, "PBEsol": 19.7}, "relaxation_volume_with_the_Fermi_level_at_the_conduction_band_Å3": {"r²SCAN": 30.3, "HSE06": 31.0, "PBEsol": 28.4}}, "hop": {"largest_moves_between_its_ends": "Cr by (1.4, -1.4, -1.3) Å", "barrier_eV": {"r²SCAN": 0.54, "HSE06": 0.53, "PBEsol": 0.59}, "migration_dipole_eV": {"r²SCAN": [2.1, 2.1, 2.1, -1.3, 1.3, 1.3], "HSE06": [1.9, 1.9, 1.9, -1.3, 1.3, 1.3], "PBEsol": [2.3, 2.3, 2.3, -1.1, 1.1, 1.1]}, "migration_volume_Å3": {"r²SCAN": 4.3, "HSE06": 4.0, "PBEsol": 4.7}, "slopes_of_the_barrier": {"meV_per_%_of_biaxial_strain": {"(0 0 1), (0 1 0), (1 0 0)": {"r²SCAN": -17, "HSE06": -15, "PBEsol": -18}}, "meV_per_%_of_strain_under_uniaxial_stress": {"[1 1 0], [0 1 -1], [1 0 1]": {"r²SCAN": -21, "HSE06": -21, "PBEsol": -20}, "[1 -1 0], [1 0 -1], [0 1 1]": {"r²SCAN": 3, "HSE06": 5, "PBEsol": 1}}}, "classical_rates_with_an_assumed_prefactor_of_1e13_per_s": {"at_400_°C": {"log10_of_hops_per_s": {"r²SCAN": 8.9, "HSE06": 9.0, "PBEsol": 8.6}, "factor_at_1_GPa_of_pressure": {"r²SCAN": 0.63, "HSE06": 0.65, "PBEsol": 0.6}, "range_of_the_methods_in_decades": 0.4}}}, "agreement_of_the_methods": "Each of the defect's volumes and slopes has 3 methods. Of the 7 that aren't close to zero, they agree on every sign, and their range is a median 11% of the largest size.", "series_in_r²SCAN": {"hydrostatic_pressure": {"volume_change_%": [-1.5, 0.0, 1.5], "pressure_GPa": [1.22, 0.0, -1.14], "lowest_form": {"mean_distance_from_Cr_to_its_4_nearest_S_Å": [2.406, 2.414, 2.422]}, "saddle": {"mean_distance_from_Cr_to_its_3_nearest_S_Å": [2.353, 2.364, 2.375]}, "barrier_eV": [0.577, 0.545, 0.514]}, "biaxial_strain_on_(0 0 1)_unless_another_is_named": {"strain_%": [-2.0, -1.0, 0.0, 1.0, 2.0], "stress_GPa": [-2.03, -0.98, 0.0, 0.92, 1.78], "volume_change_per_unit_strain": 0.8, "lowest_form": {"mean_distance_from_Cr_to_its_4_nearest_S_Å": [2.406, 2.41, 2.414, 2.419, 2.423]}, "saddle": {"mean_distance_from_Cr_to_its_3_nearest_S_Å": [2.353, 2.36, 2.364, 2.368, 2.373]}, "barrier_eV": [0.576, 0.561, 0.545, 0.527, 0.507]}, "uniaxial_stress_along_[1 1 0]_unless_another_is_named": {"strain_%": [-1.0, 0.0, 1.0], "stress_GPa": [-0.99, 0.0, 0.96], "volume_change_per_unit_strain": 0.41, "lowest_form": {"mean_distance_from_Cr_to_its_4_nearest_S_Å": [2.412, 2.414, 2.417]}, "saddle": {"direction": ["[1 -1 0]", null, "[1 1 0]"], "mean_distance_from_Cr_to_its_3_nearest_S_Å": [2.363, 2.364, 2.368]}, "barrier_eV": [0.54, 0.545, 0.524]}}, "run_times": ["r²SCAN relaxation and search for lower states of the perfect supercell, in the DFT code (256 atoms): 295 s on 32 vCPUs (AMD EPYC).", "r²SCAN relaxation and search for lower states, in the DFT code (257 atoms): 744 s on 32 vCPUs (AMD EPYC 9755).", "r²SCAN relaxations and searches for lower states under strain of the perfect supercell, in the DFT code, 4 runs (256 atoms): 405 to 929 s each on 32 vCPUs (AMD EPYC, Intel Xeon).", "r²SCAN relaxations and searches for lower states under strain, in the DFT code (257 atoms): 3,745 s on 32 vCPUs (Intel Xeon 6975P-C).", "r²SCAN saddle search and search for lower states, in the DFT code (257 atoms): 3,464 s on 32 vCPUs (AMD EPYC 9755).", "r²SCAN saddle searches and searches for lower states under strain, in the DFT code (257 atoms): 4,337 s on 32 vCPUs (Intel Xeon 6975P-C).", "HSE06 relaxation and search for lower states of the perfect supercell, in the DFT code (256 atoms): 50 s on one H200.", "HSE06 relaxation and search for lower states, in the DFT code (257 atoms): 60 s on one H100.", "HSE06 saddle search and search for lower states, in the DFT code (257 atoms): 63 s on one H100.", "PBEsol relaxation and search for lower states of the perfect supercell, in the DFT code (256 atoms): 278 s on 16 vCPUs (Intel Xeon).", "PBEsol relaxation and search for lower states, in the DFT code (257 atoms): 521 s on 16 vCPUs (Intel Xeon 6975P-C).", "PBEsol saddle search and search for lower states, in the DFT code (257 atoms): 450 s on 16 vCPUs (Intel Xeon 6975P-C)."]}